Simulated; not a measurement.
{"formula": "MgSnTe2", "space_group": "R-3m", "property": "plasma frequency and Fermi velocity", "method": {"name": "r²SCAN+rVV10", "program": "The DFT code and BoltzTraP2 26.3.1", "known_error": "In our tests on 28 metals, its plasma frequencies missed the measured ones by 13% in the median and were mostly too high, most of all in the magnets Fe and FeSn, at 1.7 and 2.6 times the measured."}, "notes": ["BoltzTraP2 interpolated the bands from 512 irreducible k-points. The sums over the Fermi surface are at 300 K, without spin–orbit coupling. The plasma frequency is Drude's, unscreened. All electrons are taken to have one mean free path λ, which isn't calculated. Correlations that make electrons heavier are left out."], "caution": "Some of these results are doubtful; see the notes after them.", "values": {"plasma_frequency_eV": 0.44, "rms_fermi_velocity_1e5_m_per_s": 3.15, "resistivity_times_mean_free_path_1e-16_ohm_m2": 824, "lowest_plasma_frequency_eV": 0.42, "highest_plasma_frequency_eV": 0.48, "resistivity_times_mean_free_path_along_best_axis_1e-16_ohm_m2": 704, "resistivity_times_mean_free_path_along_worst_axis_1e-16_ohm_m2": 900}, "structure": {"cell": {"a": 4.354, "c": 21.33}, "sites": [["Mg", "3a", 0, 0, 0], ["Sn", "3b", 0, 0, 0.5], ["Te", "6c", 0, 0, 0.2569]], "relaxed_in": "r²SCAN+rVV10", "starting_structure": "a calculated one from the Alexandria database"}, "ground_state": {"method": "r²SCAN+rVV10", "program": "dft", "energy_above_hull_meV_per_atom": 54, "magnetic_order": "none"}, "notes_on_the_results": {"notes": ["The plasma frequency is 0.42 eV in the ab plane and 0.48 along c, with a root mean square of 0.44. On their own k-mesh, these sums have 0.022 states per eV and atom at the Fermi level.", "The resistivity times λ is 900 × 10⁻¹⁶ Ω m² in the ab plane and 704 along c, with a harmonic mean of 824.", "In this method it has few carriers, whose number rests on a slight overlap of the bands, so these figures are only rough.", "The remaining notes are on the crystal's structure and ground state.", "The ground state's bands, in r²SCAN+rVV10, touch or overlap only slightly, and that functional can close a real gap."]}, "run_times": {"this_property": ["r²SCAN+rVV10 single point with band energies, 2 runs (4 atoms, 500 k-points): 9 s (bands at 88 k-points) and 10 s (bands at 213 k-points) on 4 vCPUs (AMD EPYC).", "r²SCAN+rVV10 single point with band energies, 3 runs (4 atoms, 500 k-points): from 6 s (bands at 320 k-points) to 8 s (bands at 512 k-points) on 16 vCPUs (AMD EPYC), summing to 22 s.", "BoltzTraP2, band interpolation and Boltzmann transport, 3 runs (4 atoms, 2 bands): from 4 s (88 irreducible k-points) to 5 s (512 irreducible k-points) on 4 vCPUs (AMD EPYC), summing to 13 s.", "Together these used 8.0 vCPU-minutes."]}}